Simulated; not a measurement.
{"series": "Wet etching by water, with 3 further water molecules: B(OH)₂ bound to a bridge", "what_changes": "the group that leaves", "about": "These values are gathered from the members' own records, and the series may have further members that aren't given here. A pair of members is compared in the methods that have both. The methods disagree on it if two put it in opposite orders, each by more than any stated margin, and it's otherwise too close to tell if one is within that margin. Signs are counted likewise. A percentage is null where the mean size is within the margin. Agreement between methods doesn't show that they're right.", "quantities": [{"quantity": "the free-energy barrier at 25 °C, in kJ/mol, as the largest rise from the separate reactants, their complex or an intermediate", "methods_and_checks": ["Each cluster is a free molecule, whose name gives the bond that breaks after a dash, or as atoms 1 and 2 of its SMILES, and one step's rate isn't a film's etch rate. The functionals' values are def2-TZVPD single points by PySCF 2.15.1, in SMD water unless another continuum is named, on B3LYP-D4's structures, which a learned potential proposed, and with B3LYP-D4's vibrations. Any CCSD(T) is Psi4 1.11's DLPNO, with MP2's correction to the basis limit and ωB97M-V's solvation. The separate reactants are the cluster alone, and the etchant with its waters, each at 1 mol/L but for water, which is pure. Every method's barrier is along the path whose top is the lowest found by ωB97M-V, though it may start from a minimum beside that path, and every method's highest free energy is on that same path, which needn't be the lowest by the other methods. These calculations missed their check against measurements. ωB97M-V's barriers are 13 kJ/mol (17%) off on average for molecules in water, and order 49 of 53 clearly different pairs rightly, but its differences are about as far off as the measured ones are large. Against films' etch rates it's 27 kJ/mol (30%) off for Si, Ge and their compounds, and 44 (54%) too low for metals' oxides. It orders only 24 of 35 clear pairs of films rightly, and wrongly makes nitride faster than silica in dilute HF, and Ge slower than Si in H₂O₂."], "members": [{"member": "B(OH)₂–OB(OH)₂", "note": "Associative.", "CCSD(T)": 54.6, "ωB97M-V in C-PCM": 54.2}, {"member": "B(OH)₂–OSi(OH)₃", "note": "Associative.", "ωB97M-V": 55.4, "PBE0-D3(BJ)": 47.1, "r²SCAN-D4": 41.6, "LC-ωPBE-D3(BJ)": 50.3, "CCSD(T)": 64.5, "ωB97M-V in C-PCM": 59.0}, {"member": "B(OH)₂–OPO(OH)₂", "note": "Associative.", "ωB97M-V": 20.7, "PBE0-D3(BJ)": 30.1, "r²SCAN-D4": 27.9, "LC-ωPBE-D3(BJ)": 25.8, "CCSD(T)": 22.6, "ωB97M-V in C-PCM": 26.6}, {"member": "B(OH)₂–NHSiH₃", "note": "Associative.", "ωB97M-V": 85.6, "PBE0-D3(BJ)": 72.0, "r²SCAN-D4": 64.1, "LC-ωPBE-D3(BJ)": 76.7, "CCSD(T)": 96.1, "ωB97M-V in C-PCM": 90.6}, {"member": "B(OH)₂–NHBH₂", "note": "Associative. Its record lists a doubt.", "ωB97M-V": 101.2, "PBE0-D3(BJ)": 93.9, "r²SCAN-D4": 87.0, "LC-ωPBE-D3(BJ)": 93.5, "CCSD(T)": 108.4, "ωB97M-V in C-PCM": 115.7}]}, {"quantity": "the path's highest free energy above the separate reactants at 25 °C, in kJ/mol", "methods_and_checks": ["Each cluster is a free molecule, whose name gives the bond that breaks after a dash, or as atoms 1 and 2 of its SMILES, and one step's rate isn't a film's etch rate. The functionals' values are def2-TZVPD single points by PySCF 2.15.1, in SMD water unless another continuum is named, on B3LYP-D4's structures, which a learned potential proposed, and with B3LYP-D4's vibrations. Any CCSD(T) is Psi4 1.11's DLPNO, with MP2's correction to the basis limit and ωB97M-V's solvation. The separate reactants are the cluster alone, and the etchant with its waters, each at 1 mol/L but for water, which is pure. Every method's barrier is along the path whose top is the lowest found by ωB97M-V, though it may start from a minimum beside that path, and every method's highest free energy is on that same path, which needn't be the lowest by the other methods. These calculations missed their check against measurements. ωB97M-V's barriers are 13 kJ/mol (17%) off on average for molecules in water, and order 49 of 53 clearly different pairs rightly, but its differences are about as far off as the measured ones are large. Against films' etch rates it's 27 kJ/mol (30%) off for Si, Ge and their compounds, and 44 (54%) too low for metals' oxides. It orders only 24 of 35 clear pairs of films rightly, and wrongly makes nitride faster than silica in dilute HF, and Ge slower than Si in H₂O₂."], "members": [{"member": "B(OH)₂–OB(OH)₂", "CCSD(T)": 54.6, "ωB97M-V in C-PCM": 54.2}, {"member": "B(OH)₂–OSi(OH)₃", "ωB97M-V": 55.4, "PBE0-D3(BJ)": 47.1, "r²SCAN-D4": 41.6, "LC-ωPBE-D3(BJ)": 50.3, "CCSD(T)": 64.5, "ωB97M-V in C-PCM": 59.0}, {"member": "B(OH)₂–OPO(OH)₂", "ωB97M-V": 10.4, "PBE0-D3(BJ)": 9.2, "r²SCAN-D4": 5.6, "LC-ωPBE-D3(BJ)": 13.1, "CCSD(T)": 15.2, "ωB97M-V in C-PCM": 16.9}, {"member": "B(OH)₂–NHSiH₃", "ωB97M-V": 85.6, "PBE0-D3(BJ)": 72.0, "r²SCAN-D4": 64.1, "LC-ωPBE-D3(BJ)": 76.7, "CCSD(T)": 96.1, "ωB97M-V in C-PCM": 90.6}, {"member": "B(OH)₂–NHBH₂", "ωB97M-V": 101.2, "PBE0-D3(BJ)": 93.9, "r²SCAN-D4": 87.0, "LC-ωPBE-D3(BJ)": 93.5, "CCSD(T)": 108.4, "ωB97M-V in C-PCM": 115.7}]}, {"quantity": "the free energy of the whole reaction with the neutral reagent, between separate molecules with no explicit water at 25 °C, in kJ/mol", "methods_and_checks": ["Each cluster is a free molecule, whose name gives the bond that breaks after a dash, or as atoms 1 and 2 of its SMILES, and one step's rate isn't a film's etch rate. The functionals' values are def2-TZVPD single points by PySCF 2.15.1, in SMD water unless another continuum is named, on B3LYP-D4's structures, which a learned potential proposed, and with B3LYP-D4's vibrations. Any CCSD(T) is Psi4 1.11's DLPNO, with MP2's correction to the basis limit and ωB97M-V's solvation. The separate reactants are the cluster alone, and the etchant with its waters, each at 1 mol/L but for water, which is pure.", "Against eight measured equilibria, ωB97M-V's net reactions are 28 kJ/mol (109%) too favourable for the four in which HF replaces a borate's OH, and 6 (47%) off on average for the rest."], "members": [{"member": "B(OH)₂–OB(OH)₂", "ωB97M-V": -18.6, "PBE0-D3(BJ)": -19.8, "r²SCAN-D4": -19.2, "LC-ωPBE-D3(BJ)": -20.3, "CCSD(T)": -17.5, "ωB97M-V in C-PCM": -16.5}, {"member": "B(OH)₂–OSi(OH)₃", "ωB97M-V": -10.5, "PBE0-D3(BJ)": -11.5, "r²SCAN-D4": -11.2, "LC-ωPBE-D3(BJ)": -10.7, "CCSD(T)": -9.6, "ωB97M-V in C-PCM": -9.5}, {"member": "B(OH)₂–OPO(OH)₂", "ωB97M-V": -17.3, "PBE0-D3(BJ)": -18.7, "r²SCAN-D4": -18.6, "LC-ωPBE-D3(BJ)": -18.0, "CCSD(T)": -16.2, "ωB97M-V in C-PCM": -17.5}, {"member": "B(OH)₂–NHSiH₃", "ωB97M-V": -26.4, "PBE0-D3(BJ)": -25.3, "r²SCAN-D4": -28.5, "LC-ωPBE-D3(BJ)": -24.4, "CCSD(T)": -24.3, "ωB97M-V in C-PCM": -29.8}, {"member": "B(OH)₂–NHBH₂", "ωB97M-V": -46.1, "PBE0-D3(BJ)": -44.9, "r²SCAN-D4": -48.3, "LC-ωPBE-D3(BJ)": -45.9, "CCSD(T)": -44.0, "ωB97M-V in C-PCM": -50.4}], "agreement": {"margin": 4.0, "all methods": {"on_each_member's_sign": {"agree": 5, "disagree": 0}, "on_each_pair's_order": {"agree": 9, "disagree": 0, "too_close_to_tell": 1}}, "PBE0-D3(BJ) against ωB97M-V": {"on_each_member's_sign": {"agree": 5, "disagree": 0}, "on_each_pair's_order": {"agree": 9, "disagree": 0, "too_close_to_tell": 1}, "mean_difference": -0.26, "mean_absolute_difference_as_percent_of_the_mean_size": 5.0, "mean_absolute_difference_in_changes_between_members_as_percent_of_their_mean_size": 9.3}, "r²SCAN-D4 against ωB97M-V": {"on_each_member's_sign": {"agree": 5, "disagree": 0}, "on_each_pair's_order": {"agree": 9, "disagree": 0, "too_close_to_tell": 1}, "mean_difference": -1.38, "mean_absolute_difference_as_percent_of_the_mean_size": 5.8, "mean_absolute_difference_in_changes_between_members_as_percent_of_their_mean_size": 5.7}, "LC-ωPBE-D3(BJ) against ωB97M-V": {"on_each_member's_sign": {"agree": 5, "disagree": 0}, "on_each_pair's_order": {"agree": 9, "disagree": 0, "too_close_to_tell": 1}, "mean_difference": -0.08, "mean_absolute_difference_as_percent_of_the_mean_size": 4.0, "mean_absolute_difference_in_changes_between_members_as_percent_of_their_mean_size": 10.3}, "CCSD(T) against ωB97M-V": {"on_each_member's_sign": {"agree": 5, "disagree": 0}, "on_each_pair's_order": {"agree": 9, "disagree": 0, "too_close_to_tell": 1}, "mean_difference": 1.46, "mean_absolute_difference_as_percent_of_the_mean_size": 6.1, "mean_absolute_difference_in_changes_between_members_as_percent_of_their_mean_size": 4.2}, "ωB97M-V in C-PCM against ωB97M-V": {"on_each_member's_sign": {"agree": 5, "disagree": 0}, "on_each_pair's_order": {"agree": 9, "disagree": 0, "too_close_to_tell": 1}, "mean_difference": -0.96, "mean_absolute_difference_as_percent_of_the_mean_size": 9.3, "mean_absolute_difference_in_changes_between_members_as_percent_of_their_mean_size": 21.4}}}]}